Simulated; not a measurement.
{"formula": "RbFeOsO6", "space_group": "P312", "property": "Mössbauer parameters", "of": {"nucleus": "189Os"}, "method": {"name": "r²SCAN", "program": "dft", "known_error": "These runs use the DFT code's usual PAW data, as the ground state did."}, "notes": ["The parameters are for atoms at rest. Velocities are for the γ ray of 36.2 keV. They are calculated without the U, on the structure and in the magnetic order that r²SCAN+U gave. The coupling is eQVzz, for the ground level's tabulated quadrupole moment Q of +860 mb (Stone, IAEA, INDC(NDS)-0833, 2021).", "The hyperfine field rests on the calculated magnetic order, leaves out its orbital and dipolar parts, which can be as large, and isn't given as a value. It has hardly been tested at this nucleus, and may be several times off.", "The isomer shift is against a source of ¹⁸⁹Ir, from the density at the nucleus by a straight line that is fitted to the measured shifts of 5 sites. So few sites, none of them in an alloy, make the known error itself unsure, and three of them are complex ions, which we calculated in salts of our own choice. We haven't compared this nucleus's calculated couplings with measured ones.", "Spin–orbit coupling is left out, which can move the gradients at and beside Os. In our tests it moved some heavy elements' by next to nothing, and Bi's in Bi₂Se₃ by over half.", "The gradients are those of the magnetic state, whose order, uneven filling of the orbitals or slight distortion can give a site a gradient or an asymmetry that the structure's symmetry forbids.", "The remaining notes are on the crystal's structure and ground state.", "In our tests on oxides, the gap in r²SCAN with a U missed measured ones by 0.5 eV on average, and was about as often too wide as too narrow.", "r²SCAN+U can choose the wrong magnetic order, or give one to a crystal that really has none."], "values": {"sites": {"Os": {"isomer_shift_mm_per_s": -2.6, "quadrupole_coupling_mm_per_s": -9.07, "Vzz_1e21_V_per_m2": -12.7, "asymmetry": 0.01, "Vzz_axis": "along c", "contact_hyperfine_field_T": null}}}, "structure": {"cell": {"a": 5.229, "c": 6.152}, "sites": [["Rb", "1a", 0, 0, 0], ["Fe", "1d", "1/3", "2/3", 0.5], ["Os", "1f", "2/3", "1/3", 0.5], ["O", "6l", 0.412, 0.022, 0.6752]], "relaxed_in": "r²SCAN+U (U = 2.5 eV on Fe)", "starting_structure": "a calculated one from the Alexandria database"}, "ground_state": {"method": "r²SCAN+U", "program": "dft", "energy_above_hull_meV_per_atom": 115, "magnetic_order": "antiferromagnetic"}, "notes_on_the_results": {"notes": ["At Os the calculation gives a contact hyperfine field of size 0.1 T.", "By Löwdin's projections in the DFT code, Os's d orbitals hold 5.37 electrons, and dxy + dx²−y² − (dxz + dyz)/2 − dz² is +0.02, with z along the axis of Vzz. These counts move charge from anions to cations, so they compare only between sites with like neighbours, and to about 0.03 electron. A positive imbalance makes Vzz more positive, but uneven p orbitals, which aren't counted, often outweigh it."]}, "run_times": {"this_property": ["r²SCAN single point with electric field gradients (18 atoms, 126 k-points, spin-polarised): 4.6 min on 4 vCPUs (Intel Xeon).", "r²SCAN single point (18 atoms, 36 k-points, spin-polarised): 38 s on 4 vCPUs (Intel Xeon).", "r²SCAN single point (18 atoms, 126 k-points, spin-polarised): 14 s on 16 vCPUs (Intel Xeon).", "r²SCAN single point (18 atoms, 126 k-points, spin-polarised): 1.7 min on 16 vCPUs (Intel Xeon).", "Together these used 51 vCPU-minutes."]}}